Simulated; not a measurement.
{"material": "Hf0.5Zr0.5O2 with La on 12.5% of the cation sites and Mo on 6.25% of the cation sites, stress-free", "series": ["Hf0.5Zr0.5O2 with 4 X on cation sites and 2 Mo on cation sites, in a cell of 32 formula units, stress-free: the element X changes", "Hf0.5Zr0.5O2 with 2n La on cation sites and n Mo on cation sites, in a cell of 32 formula units, stress-free: the number n changes", "Fluorite oxides with 4 La on cation sites and 2 Mo on cation sites, in a cell of 32 formula units, stress-free: the host changes"], "method": "Plane-wave PAW DFT in our DFT code, with static nuclei, in a neutral periodic cell of 32 formula units, Hf13Zr13La4Mo2O64. Structures were searched with the learned potential PET-MAD, which also proposed the steps, and relaxed on r²SCAN+rVV10's forces at the k-point (¼, ¼, ¼). Values in r²SCAN, PBEsol and LDA are each relaxed again in that functional, on its own lattice, and HSE06's are single points on the r²SCAN+rVV10 structures. Energies, gaps and charges are taken on four k-points that include Γ, after a search for lower electronic states, which also tries spin in the main method, and in the others if the gap is narrow. A gap is between the last filled and the first empty level there, a defect's included. The smooth cutoff is centred at 570 eV, or 510 eV in HSE06. The cell's edges are free and its angles held. The polar phase's long axis is a, its polar and spacer layers alternate along b, and its polar axis is c. Space groups are those of the pure oxides. The starting state was tested for a plateau by relaxing its atoms further, towards 0.001 eV/Å, and then its cell if they moved, and any fall of over 0.5 meV per formula unit was kept. The reversed states and any minimum on a route weren't tested so. The cations are in one fixed quasi-random arrangement. Coordinations are Hoppe's effective ones, with their weighted bond lengths. The dopants' and vacancies' sites aren't searched again in the reversed state, so it can differ in energy. Uniform reversal is a climbing elastic band on which the rows of anions along c are held in step, as is the ions' net shift along a and b. The atoms are otherwise free. A barrier is its top over the starting state. That top wasn't tested for a second unstable direction, so a lower way may lie beside it. The polarisation is half the charge that a reversal moves along c, by Berry phases. Those phases, and the images' and the reversed state's energies, are at (¼, ¼, ¼). The steepest slope is the field along c at which the band's own path would run downhill throughout. Nothing is relaxed in a field, so it only estimates the intrinsic coercive field. Real films switch by nuclei and moving walls, at lower fields. The free path holds no atoms, and its barrier depends on the cell's size. It was searched with PET-MAD, on which its way between the saddles rests. The other methods have only the saddle that is highest in the main one.", "known_errors": ["The checks against measurements give mean differences, for r²SCAN+rVV10 unless another method is named. Our marks were set beforehand. A value's is in brackets, and changes between compositions or stresses have to be within 50% of their size, with 80% going the right way.", "The polarisation by the tetragonal route, against spontaneous ones inferred from Y-doped HfO2 films: 12% off on 3 values (mark 20%). This met our marks.", "That polarisation, against √3 times the remanent one of (111) HfO2 films with Ce, Y or Zr: 2.1 times as large on 5 values (mark 20%); the changes are 46% off; 2 of 2 go the right way. This missed our marks. A remanent value counts only the part of a film that is polar and switches.", "The steepest slope of a uniform reversal's energy against its polarisation, on the route where it's least, against the coercive fields along c of (111) HfO2 films with Ce, Y or Zr: 7.7 times as large on 5 values (mark 50%). This missed our marks. Films switch by nuclei and moving walls.", "Barriers have no measured values. Other dopants weren't checked, nor the effects of vacancies or strain.", "VASP's r²SCAN+rVV10 differs by 4% on 22 barriers (of 74 meV per formula unit on average).", "In undoped crystals, on 24 barriers (of 106 meV per formula unit on average), the differences from the RPA are 5% for r²SCAN+rVV10, 7% for r²SCAN, 5% for PBEsol, 9% for LDA and 12% for HSE06.", "The free path is searched twice, the second time harder, and the lower sound one is kept. ", "Our DFT code warns that the Berry phases' mesh is coarse, but 2×2×4 k-points changed 15 polarisations by 0.3% at most.", "Another quasi-random arrangement of the dopants changed 48 uniform barriers by 11% on average, and 37 meV per formula unit at most."], "doubts": ["Some of these results are doubtful; see the notes after them."], "starting_state": {"r²SCAN+rVV10": {"a_b_c_A": [5.339, 5.125, 5.143], "volume_per_cation_site_A3": 35.18, "by_element": {"La": {"coordination": 6.8, "bond_A": 2.386, "bader_charge_e": 2.15}, "Hf": {"coordination": 6.5, "bond_A": 2.13, "bader_charge_e": 2.73}, "Zr": {"coordination": 6.4, "bond_A": 2.143, "bader_charge_e": 2.68}, "Mo": {"coordination": 4.8, "bond_A": 1.879, "bader_charge_e": 2.83}, "O": {"coordination": 3.0, "bond_A": 2.119, "bader_charge_e": -1.32}}, "mean_anion_shifts_from_fluorite_A": {"tetragonal_along_a": 0.36, "polar_along_c": 0.247, "antipolar_along_c": 0.246}}, "gap_eV": {"r²SCAN+rVV10": 2.2, "HSE06": 3.18}}, "uniform_reversal": {"by the tetragonal structure": {"motion": "The threefold oxygens go back through their fluorite sites, and the same layers end polar.", "barrier_meV_per_formula_unit": {"r²SCAN+rVV10": 12.0, "PBEsol": 11.4, "HSE06": 5.0}, "HSE06_along_the_band": {"about": "The r²SCAN+rVV10 top is image 3, where the start is 0. HSE06 was run on each inner image whose r²SCAN+rVV10 energy over the start is positive and exceeds 80% of HSE06's at that top, and its highest counts as its top. Its own path wasn't relaxed.", "energy_by_image_meV_per_formula_unit": {"2": 2.6, "3": 5.0, "4": 4.6, "8": -0.6, "9": -1.9, "10": -5.9}}, "polarisation_uC_per_cm2": {"r²SCAN+rVV10": 40.1, "PBEsol": 40.6, "LDA": 44.6}, "steepest_slope_as_a_field_there_and_back_MV_per_cm": {"r²SCAN+rVV10": [5.1, 5.1], "PBEsol": [5.4, 4.4], "LDA": [5.8, 5.4]}, "reversed_state's_energy_meV_per_formula_unit": {"r²SCAN+rVV10": -3.4, "PBEsol": -3.7, "LDA": 1.6}, "r²SCAN+rVV10": {"band": "It began as a straight one by the undistorted tetragonal structure, since a band by way of the relaxed tetragonal minimum was higher.", "anions'_mean_travel_against_the_cations_A": 0.452, "effective_charge_of_an_anion_over_that_travel_e": -1.95, "images": {"charge_switched_uC_per_cm2": [0.0, 5.3, 10.6, 18.0, 24.5, 33.5, 42.2, 50.6, 58.5, 65.3, 70.8, 75.5, 80.3], "energy_meV_per_formula_unit": [0.0, 3.9, 9.2, 11.8, 10.3, 3.5, 2.1, 2.8, 6.0, 7.1, 4.8, -0.3, -3.4], "largest_force_left_eV_per_A": 0.07}}, "top": {"r²SCAN+rVV10": {"a_b_c_A": [5.361, 5.148, 5.132], "volume_per_cation_site_A3": 35.41, "by_element": {"La": {"coordination": 7.1, "bond_A": 2.403, "bader_charge_e": 2.16}, "Hf": {"coordination": 6.1, "bond_A": 2.117, "bader_charge_e": 2.72}, "Zr": {"coordination": 6.3, "bond_A": 2.142, "bader_charge_e": 2.69}, "Mo": {"coordination": 4.6, "bond_A": 1.85, "bader_charge_e": 2.86}, "O": {"coordination": 2.9, "bond_A": 2.111, "bader_charge_e": -1.32}}, "mean_anion_shifts_from_fluorite_A": {"tetragonal_along_a": 0.343, "polar_along_c": 0.142, "antipolar_along_c": 0.127}}, "gap_eV": {"r²SCAN+rVV10": 2.28, "HSE06": 3.28}}}, "with the layers changing roles": {"motion": "The spacer layers turn polar as the polar ones turn into spacers. Halfway is the Pbcn structure, or the tetragonal one where the antipolar shift vanishes.", "no_band_to_a_reversed_state": "In r²SCAN+rVV10 the reversed state relaxed to a structure nearer to the tetragonal phase. It ended 0.34 Å rms from the pure tetragonal phase, with 3 atoms over 0.7 Å from its sites, and 25% of the way to the polar phase."}, "across the cation planes": {"motion": "The threefold oxygens go on through a plane of cations, by the Pbcm structure. That moves charge the opposite way to the other two routes.", "barrier_meV_per_formula_unit": {"r²SCAN+rVV10": 155.2, "r²SCAN": 168.3, "PBEsol": 153.3, "LDA": 147.8, "HSE06": 187.8}, "polarisation_uC_per_cm2": {"r²SCAN+rVV10": 74.9, "r²SCAN": 77.0, "PBEsol": 74.9, "LDA": 74.8}, "steepest_slope_as_a_field_there_and_back_MV_per_cm": {"r²SCAN+rVV10": [15.7, 21.0], "r²SCAN": [16.2, 22.3], "PBEsol": [16.1, 21.6], "LDA": [17.1, 19.9]}, "reversed_state's_energy_meV_per_formula_unit": {"r²SCAN+rVV10": 3.7, "r²SCAN": 2.2, "PBEsol": 3.2, "LDA": 4.2}, "r²SCAN+rVV10": {"anions'_mean_travel_against_the_cations_A": 0.811, "effective_charge_of_an_anion_over_that_travel_e": -2.03, "images": {"charge_switched_uC_per_cm2": [0.0, 8.3, 18.9, 32.1, 46.9, 61.6, 76.6, 88.3, 104.2, 119.8, 132.7, 142.1, 149.8], "energy_meV_per_formula_unit": [0.0, 7.7, 34.8, 80.1, 123.5, 146.1, 151.9, 154.8, 139.6, 89.7, 35.2, 11.1, 3.7], "largest_force_left_eV_per_A": 0.08}}, "top": {"r²SCAN+rVV10": {"a_b_c_A": [5.32, 5.036, 5.125], "volume_per_cation_site_A3": 34.32, "by_element": {"La": {"coordination": 6.9, "bond_A": 2.406, "bader_charge_e": 2.14}, "Hf": {"coordination": 6.1, "bond_A": 2.112, "bader_charge_e": 2.7}, "Zr": {"coordination": 6.4, "bond_A": 2.146, "bader_charge_e": 2.67}, "Mo": {"coordination": 5.6, "bond_A": 1.95, "bader_charge_e": 2.81}, "O": {"coordination": 3.0, "bond_A": 2.117, "bader_charge_e": -1.31}}, "mean_anion_shifts_from_fluorite_A": {"tetragonal_along_a": 0.375, "polar_along_c": 0.733, "antipolar_along_c": 0.725}}, "gap_eV": {"r²SCAN+rVV10": 1.68, "HSE06": 2.66}}}}, "easiest_uniform_route": {"r²SCAN+rVV10": "by the tetragonal structure", "PBEsol": "by the tetragonal structure", "HSE06": "by the tetragonal structure"}, "lowest_free_path_found": {"search": "PET-MAD relaxed 8 paths, towards 2 reversed states. The one that was kept, by its r²SCAN+rVV10 top, began as the route by the tetragonal structure, taken as a moving front. It has 1 high summit in PET-MAD, of which r²SCAN+rVV10 refined 1.", "barrier_meV_per_formula_unit": {"r²SCAN+rVV10": 5.1, "r²SCAN": 1.6, "PBEsol": 5.2, "LDA": 6.4}, "note": "Its rows of oxygen are in step at its top, as at a saddle of uniform reversal, though a single atom can lead the motion there. That top is lower than the bands above found.", "PET-MAD": {"deepest_well_on_the_way_under_both_polar_states_meV_per_formula_unit": 15}, "r²SCAN+rVV10": {"barrier_eV_per_cell": 0.16, "rows_of_oxygen_at_the_top": {"under a fifth of the way": 6, "on their way": 2, "over four fifths of the way": 0}}, "top": {"r²SCAN+rVV10": {"a_b_c_A": [5.364, 5.144, 5.139], "volume_per_cation_site_A3": 35.45, "by_element": {"La": {"coordination": 7.0, "bond_A": 2.402, "bader_charge_e": 2.16}, "Hf": {"coordination": 6.2, "bond_A": 2.119, "bader_charge_e": 2.72}, "Zr": {"coordination": 6.3, "bond_A": 2.141, "bader_charge_e": 2.68}, "Mo": {"coordination": 4.6, "bond_A": 1.848, "bader_charge_e": 2.85}, "O": {"coordination": 2.9, "bond_A": 2.11, "bader_charge_e": -1.32}}, "mean_anion_shifts_from_fluorite_A": {"tetragonal_along_a": 0.358, "polar_along_c": 0.18, "antipolar_along_c": 0.18}}, "gap_eV": {"r²SCAN+rVV10": 2.2, "HSE06": 3.21}}}, "changes": {"from": "Hf0.5Zr0.5O2, stress-free", "the barrier to uniform reversal by the tetragonal structure, in meV per formula unit": {"r²SCAN+rVV10": -50.2, "PBEsol": -47.8, "HSE06": -54.4, "methods_agree_on_the_sign": "yes among these, but there is no value in r²SCAN"}, "the barrier to uniform reversal across the cation planes, in meV per formula unit": {"r²SCAN+rVV10": 7.0, "r²SCAN": 6.5, "PBEsol": 0.9, "LDA": -0.5, "HSE06": 6.3, "methods_agree_on_the_sign": "too close to tell"}, "the barrier on the lowest free path found, in meV per formula unit": {"r²SCAN+rVV10": -51.7, "r²SCAN": -59.8, "PBEsol": -51.1, "LDA": -49.5, "methods_agree_on_the_sign": "yes", "note": "The two paths lead to different reversed states, by different routes, which the methods can rank differently. The two paths differ in kind, as only one has its rows in step at its top."}, "the polarisation that reverses by the tetragonal structure, in μC/cm²": {"r²SCAN+rVV10": -13.7, "PBEsol": -13.9, "LDA": -12.1, "methods_agree_on_the_sign": "yes among these, but there is no value in r²SCAN"}, "the polarisation that reverses across the cation planes, in μC/cm²": {"r²SCAN+rVV10": 7.6, "r²SCAN": 8.5, "PBEsol": 7.9, "LDA": 8.1, "methods_agree_on_the_sign": "yes"}}, "r²SCAN+rVV10_structure_at_the_top_by_the_tetragonal_structure": {"cell_A": [[10.723, 0.0, 0.0], [0.0, 10.296, 0.0], [0.0, 0.0, 10.263]], "fractional_positions": {"La": "0.0111 0.9994 0.0030; 0.4994 0.4902 0.5080; 0.4907 0.7527 0.7582; 0.7515 0.5021 0.2567", "Hf": "0.0001 0.9993 0.5159; 0.9948 0.2484 0.7505; 0.9993 0.5136 0.5150; 0.9848 0.7531 0.2678; 0.2566 0.2305 0.5076; 0.2541 0.7341 0.5005; 0.4892 0.2429 0.7585; 0.5088 0.5153 0.0025; 0.5132 0.7581 0.2472; 0.7372 0.0133 0.7472; 0.7718 0.2475 0.9992; 0.7667 0.2513 0.5168; 0.7663 0.7446 0.9998", "Zr": "0.9877 0.2479 0.2616; 0.0086 0.5027 0.0031; 0.9887 0.7424 0.7571; 0.2215 0.9949 0.2674; 0.2395 0.0081 0.7520; 0.2622 0.2480 0.9948; 0.2353 0.5131 0.7546; 0.2725 0.7572 0.0248; 0.5218 0.0121 0.0052; 0.4873 0.9845 0.5011; 0.7498 0.0050 0.2586; 0.7399 0.5050 0.7631; 0.7493 0.7521 0.5059", "Mo": "0.2240 0.4944 0.2555; 0.5152 0.2433 0.2567", "O": "0.1618 0.1447 0.1428; 0.0907 0.1263 0.3886; 0.1404 0.1357 0.6291; 0.1237 0.1539 0.8729; 0.0756 0.4048 0.1715; 0.1713 0.3787 0.3912; 0.0858 0.3957 0.6519; 0.1721 0.3995 0.9135; 0.1645 0.6197 0.1435; 0.0986 0.6255 0.3844; 0.1304 0.6427 0.6334; 0.1034 0.6345 0.8852; 0.1044 0.8634 0.1610; 0.1451 0.8781 0.4170; 0.0726 0.9050 0.6748; 0.1882 0.8857 0.9000; 0.4172 0.1577 0.1393; 0.3314 0.0771 0.4024; 0.3936 0.1230 0.6302; 0.3633 0.1118 0.8849; 0.3128 0.3967 0.1510; 0.4086 0.3069 0.3759; 0.3320 0.3578 0.6489; 0.4228 0.3535 0.9156; 0.4138 0.6393 0.1298; 0.3271 0.5852 0.3684; 0.3603 0.6179 0.6304; 0.3535 0.6073 0.8957; 0.3447 0.8778 0.1747; 0.4150 0.8199 0.4145; 0.3245 0.8787 0.6312; 0.4233 0.8626 0.9406; 0.6588 0.1535 0.1353; 0.5791 0.1123 0.3597; 0.6458 0.1507 0.6291; 0.6107 0.1406 0.8781; 0.5570 0.3906 0.1684; 0.6496 0.3477 0.3995; 0.5872 0.3942 0.6938; 0.6764 0.4014 0.9383; 0.6454 0.6523 0.1251; 0.6070 0.6443 0.3793; 0.6525 0.6319 0.6307; 0.6183 0.6282 0.8865; 0.5920 0.9138 0.1609; 0.6546 0.8925 0.4041; 0.5889 0.9160 0.6509; 0.6701 0.9004 0.9071; 0.8949 0.1156 0.1491; 0.8423 0.1294 0.3871; 0.8951 0.1230 0.6305; 0.8565 0.1233 0.8694; 0.8564 0.3529 0.1376; 0.9133 0.3718 0.4067; 0.8407 0.3666 0.6563; 0.9259 0.3573 0.8983; 0.9130 0.6319 0.1258; 0.8642 0.6380 0.3936; 0.8899 0.6183 0.6367; 0.8593 0.6060 0.8857; 0.8363 0.8587 0.1565; 0.9007 0.8821 0.3954; 0.8325 0.8698 0.6488; 0.9064 0.8426 0.8991"}}, "notes_on_the_results": {"doubts": ["In r²SCAN, the reversed state of the route by the tetragonal structure relaxed to a structure nearer to the Pbcn phase. It ended 0.27 Å rms from the pure Pbcn phase, with 1 atom over 0.7 Å from its sites, and 23% of the way to the tetragonal phase.", "The free path reaches the same state as the route by the tetragonal structure over a lower top whose rows are also in step, so that band's barrier may be only an upper bound. The rest of the free path needn't be uniform, though.", "In PET-MAD the free path passes through a structure 15 meV per formula unit below both polar states. The barrier that is given counts from the start, and the climb out of that structure is larger.", "The structure found as the free path's top lies no higher than an end of its path in HSE06 (-1.7 meV per formula unit), so it's no top there, and isn't given as a barrier."]}, "run_times": ["tighter r²SCAN+rVV10 relaxations of the phases in our DFT code, 12 runs (96 atoms): 64 to 110 s each on 8 vCPUs (AMD EPYC 9755).", "one route's r²SCAN+rVV10 relaxations and elastic bands in our DFT code, with starts and steps from PET-MAD, 4 runs (96 atoms): 392 to 1,809 s each on 8 vCPUs (AMD EPYC 9755).", "a search for paths with PET-MAD, and its r²SCAN+rVV10 saddles in our DFT code, 2 runs (96 atoms): 765 to 1,483 s each on 16 vCPUs (AMD EPYC 9755).", "r²SCAN+rVV10 single points in our DFT code, with a search for lower electronic states and Bader charges (96 atoms): 3,364 s on 8 vCPUs (AMD EPYC 9755).", "the phases, bands and saddle relaxed again in r²SCAN, in our DFT code, with steps from PET-MAD (96 atoms): 1,417 s on 8 vCPUs (AMD EPYC 9755).", "tighter r²SCAN relaxations of the phases in our DFT code (96 atoms): 297 s on 8 vCPUs (AMD EPYC 9755).", "r²SCAN single points in our DFT code, with a search for lower electronic states (96 atoms): 799 s on 8 vCPUs (AMD EPYC 9755).", "the phases, bands and saddle relaxed again in PBEsol, in our DFT code, with steps from PET-MAD (96 atoms): 1,315 s on 8 vCPUs (AMD EPYC 9755).", "tighter PBEsol relaxations of the phases in our DFT code (96 atoms): 264 s on 8 vCPUs (AMD EPYC 9755).", "PBEsol single points in our DFT code, with a search for lower electronic states (96 atoms): 166 s on 8 vCPUs (AMD EPYC 9755).", "the phases, bands and saddle relaxed again in LDA, in our DFT code, with steps from PET-MAD (96 atoms): 1,956 s on 8 vCPUs (AMD EPYC 9755).", "tighter LDA relaxations of the phases in our DFT code (96 atoms): 242 s on 8 vCPUs (AMD EPYC 9755).", "LDA single points in our DFT code, with a search for lower electronic states (96 atoms): 191 s on 8 vCPUs (AMD EPYC 9755).", "HSE06 single points in our DFT code, with a search for lower electronic states, 2 runs (96 atoms): 65 to 73 s each on one H100.", "r²SCAN+rVV10 single points in our DFT code, with a search for lower electronic states and Berry phases (96 atoms): 1,789 s on 8 vCPUs (AMD EPYC 9755).", "r²SCAN single points in our DFT code, with a search for lower electronic states and Berry phases (96 atoms): 797 s on 8 vCPUs (AMD EPYC 9755).", "PBEsol single points in our DFT code, with a search for lower electronic states and Berry phases (96 atoms): 427 s on 8 vCPUs (AMD EPYC 9755).", "LDA single points in our DFT code, with a search for lower electronic states and Berry phases (96 atoms): 494 s on 8 vCPUs (AMD EPYC 9755).", "r²SCAN+rVV10 single points in our DFT code, with a search for lower electronic states, 2 runs (96 atoms): 269 to 298 s each on 8 vCPUs (AMD EPYC 9755)."]}